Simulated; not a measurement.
{"formula": "Cs2CoPd2Se4", "space_group": "Fmmm", "property": "relaxed structure and formation energy", "method": {"name": "r²SCAN+rVV10", "program": "dft"}, "notes": ["A learned potential took the relaxation's first steps, and DFT finished it. No distortion of lower symmetry was looked for, except any that an order of spins or orbitals brings, so the crystal may be unstable against one.", "The hull is built from a list of measured and predicted phases of these elements, in the same method. Most of those were relaxed by a learned potential and then loosely by DFT, which in a few left the potential's cell as it was.", "In our tests the cohesive energies of 22 transition metals missed by 0.4 eV per atom on average, and a compound carries its elements' errors in proportion.", "Our list of phases has no other structure of this formula, so none was compared.", "Its gap is called direct or indirect in the zone of the magnetic cell, which is 4 times as large as the crystal's primitive cell and folds its bands.", "r²SCAN's large moments can open a gap in a chalcogenide or pnictide of Fe, Co or Ni that is really a metal, as FeSe is, though a real gap may also be over twice as wide.", "r²SCAN+rVV10 can choose the wrong magnetic order, or give one to a crystal that really has none."], "caution": "Some of these results are doubtful; see the notes after them.", "structure": {"cell": {"a": 6.517, "b": 10.671, "c": 14.445}, "sites": [["Cs", "8i", 0, 0, 0.3435], ["Co", "4a", 0, 0, 0], ["Pd", "8e", 0.25, 0.25, 0], ["Se", "16m", 0, 0.1614, 0.1106]], "relaxed_in": "r²SCAN+rVV10", "before_relaxation": {"source": "a calculated one, made by putting other elements into a structure from the Materials Project or the Crystallography Open Database and relaxing it with the learned potential PET-OMat", "space_group": "Fmmm", "cell": {"a": 6.68, "b": 10.678, "c": 15.183}, "sites": [["Cs", "8i", 0, 0, 0.3432], ["Co", "4a", 0, 0, 0], ["Pd", "8e", 0.25, 0.25, 0], ["Se", "16m", 0, 0.162, 0.1051]]}}, "values": {"formation_energy_eV_per_atom": -0.789, "energy_above_hull_meV_per_atom": 30, "cohesive_energy_eV_per_atom": 3.71, "band_gap_eV": 0.76, "gap_is_direct": false, "least_direct_gap_eV": 0.78, "density_g_per_cm3": 5.64, "volume_Å3_per_atom": 27.9, "magnetic_order": "antiferromagnetic", "kind_of_order_is_decided_in_this_method": true, "net_moment_μB_per_formula_unit": 0.0, "dimensions_of_bonding": 3, "is_polar": false, "nearest_neighbours_Å": {"Co–Se": 2.35, "Pd–Se": 2.47, "Cs–Se": 3.67}, "neighbours": {"Cs": "8 Se (2 at 3.67, 4 at 3.74 and 2 at 3.78 Å)", "Co": "4 Se at 2.35 Å [CoSe₄ square, angles 86 to 94°]", "Pd": "4 Se at 2.47 Å [PdSe₄ square, angles 81 to 99°]", "Se": "1 Co at 2.35 Å, 2 Pd at 2.47 Å and 4 Cs (1 at 3.67, 2 at 3.74 and 1 at 3.78 Å)"}, "shortest_distances_of_other_pairs_Å": {"Co–Pd": 3.13, "Pd–Pd": 3.26, "Cs–Pd": 3.86, "Cs–Co": 3.97}, "lowest_mixture_of_other_formulas": [{"formula": "Cs2Pd3Se4", "space_group": "Fmmm", "share_of_atoms": 0.667, "formation_energy_eV_per_atom": -0.857, "structure_is_from": "the Materials Project"}, {"formula": "Cs2Co3Se4", "space_group": "Ibam", "share_of_atoms": 0.333, "formation_energy_eV_per_atom": -0.745, "structure_is_by_analogy": true}], "energy_above_that_mixture_meV_per_atom": 30}, "notes_on_the_results": {"notes": ["Through its 4 Se, Co shares edges with 4 Pd. Through its 4 Se, Pd shares edges with 2 Co and 2 Pd. That count leaves out Cs.", "The formation energy is relative to bcc Cs, ferromagnetic fcc Co (lower in r²SCAN+rVV10 than its usual form), fcc Pd (ferromagnetic in r²SCAN+rVV10, unlike the real metal; the moments lower that metal by about 10 meV per Pd atom) and trigonal Se.", "In its magnetic order, a distortion strains the crystal by up to 1.1% and shifts atoms by up to 0.02 Å, which is averaged out in the structure that is given."], "on_the_method": {"known_error": "On compounds with a large volume per atom in our tests, it missed measured formation enthalpies by 0.06 eV per atom and volumes by 1.7% on average. Its competing phases and elements may have used any of our builds. Put on one zero, their energies agreed within 0.13 meV per atom in nine of ten, but about one magnetic run in fifty ended in another state."}}, "run_times": {"relaxation_and_ground_state": ["The learned potential PET-OMat, first guess at the structure, which DFT may not use (9 atoms): 9 s on 4 vCPUs (AMD EPYC).", "r²SCAN+rVV10 single point, 5 runs (9 atoms): from 13 s (84 k-points, light settings) to 25 s (45 k-points, spin-polarised) on 4 vCPUs (Intel Xeon), summing to 1.7 min.", "r²SCAN+rVV10 single point, 14 runs (spin-polarised): from 5 s (9 atoms, 192 k-points, light settings) to 2.1 min (18 atoms, 128 k-points) on 16 vCPUs, summing to 10 min.", "r²SCAN+rVV10 relaxation, 4 runs (spin-polarised): from 12 s (9 atoms, 84 k-points, 6 steps) to 5.9 min (36 atoms, 64 k-points, 2 steps) on 16 vCPUs, summing to 11 min.", "r²SCAN+rVV10 single point with band energies, 3 runs (36 atoms, 64 k-points, spin-polarised): from 2.0 min (bands at 31 k-points) to 6.2 min (bands at 118 k-points) on 16 vCPUs, summing to 13 min.", "Together these used 9.4 vCPU-hours."]}}